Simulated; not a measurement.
{"formula": "LiSn2As2", "space_group": "R-3m", "property": "the elastic constants, and the bulk, shear and Young's moduli, in a hybrid", "method": {"name": "small strains in a hybrid, starting from the crystal as relaxed in HSEsol", "program": "dft", "run_in": "HSEsol", "as_run": ["The DFT code strained the relaxed crystal in HSEsol. Its stresses are corrected for a coarse k-mesh by runs of r²SCAN. r²SCAN has next to no gap there, so a second coarse mesh checks that correction."], "by_quantity": ["elastic constant C₁₁, elastic constant C₁₂, elastic constant C₁₃, elastic constant C₃₃, elastic constant C₄₄, elastic constant C₆₆: HSEsol; from a calculation that gave no moduli"], "in_general": "The crystal is strained slightly along each independent direction, in the hybrid that relaxed it and its own magnetic order. Each cell's atoms are relaxed on a coarse k-mesh, and r²SCAN's change of stress on a fine one corrects for that, except in a magnetic or correlated insulator, or where a strain nearly closes r²SCAN's gap. The moduli are Hill's means at 0 K. The DFT code relaxes the crystal and each strained cell's atoms, and gives the stresses. Our own scripts combine them and fit the constants.", "caveats": ["Those differ slightly, which adds to the error of any difference between the runs, and can by itself fail a check.", "The real crystal has Sn in place of some of this Li. This is the ideal LiSn₂As₂."]}, "caution": "Some of these results are doubtful; see the notes after them.", "values": {"bulk_modulus_in_GPa": null, "shear_modulus_in_GPa": null, "Young's_modulus_in_GPa": null}, "structure": {"cell": {"a": 3.942, "c": 25.609}, "sites": [["Li", "3a", 0, 0, 0], ["Sn", "6c", 0, 0, 0.2133], ["As", "6c", 0, 0, 0.3997]], "relaxed_in": "HSEsol", "starting_structure": "a calculated one, made by putting other elements into a structure from the Materials Project or the Crystallography Open Database and relaxing it with the learned potential PET-OMat"}, "notes_on_the_results": {"notes": ["The DFT code strained the relaxed crystal in HSEsol. Its stresses are corrected for a coarse k-mesh by runs of r²SCAN. r²SCAN has next to no gap there, so a second coarse mesh checks that correction.", "Elastic constants in GPa (atoms relaxed under strains of about 2%, x along a and y in the plane of a and b): C₁₁ = 85.7, C₁₂ = 55.0, C₁₃ = 19.6, C₃₃ = 45.2, C₄₄ = 4.5, C₁₄ = 16.9.", "The crystal is mechanically unstable, and has no moduli: a strain in the proportions ε₁ = −0.4, ε₂ = 0.4, ε₄ = 1 lowers its energy.", "The constants are rough, as the different strains' results disagree by up to 5 GPa.", "A strain moves atoms by up to 0.11 Å, so a constant may depend on the strain's size.", "With 196 k-points on the coarse mesh in place of 100, it isn't clearly stable either."], "on_the_method": {"caveats": ["The crystal is mechanically unstable, and has no moduli: a strain in the proportions ε₁ = −0.4, ε₂ = 0.4, ε₄ = 1 lowers its energy.", "The constants are rough, as the different strains' results disagree by up to 5 GPa.", "With 196 k-points on the coarse mesh in place of 100, it isn't clearly stable either."]}}, "run_times": {"this_calculation": ["r²SCAN relaxation in a fixed cell for the elastic constants, 5 runs (5 atoms, 17×17×17 k-mesh): from 49 s (5 steps) to 4.5 min (6 steps) on 16 vCPUs, summing to 13 min.", "HSEsol relaxation in a fixed cell for the elastic constants, 4 runs (5 atoms, 100 k-points): from 2.6 min (7 steps) to 5.9 min (5 steps) on 16 vCPUs (AMD EPYC), summing to 15 min.", "r²SCAN single point for the elastic constants, 8 runs (5 atoms): from 6 s (100 k-points) to 7 s (196 k-points) on 4 vCPUs (AMD EPYC), summing to 52 s.", "r²SCAN single point for the elastic constants, 4 runs (5 atoms, 17×17×17 k-mesh): 25 to 47 s each on 16 vCPUs, summing to 2.4 min.", "HSEsol single point for the elastic constants, 4 runs (5 atoms, 196 k-points): 53 s to 3.3 min each on 16 vCPUs (AMD EPYC), summing to 6.6 min.", "Together these used 10 vCPU-hours."]}}